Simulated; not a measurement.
{"formula": "Sr(N3)2", "space_group": "Fddd", "property": "band gap under pressure", "method": {"name": "r²SCAN, from cells of slightly less and more volume with the shape and atoms relaxed, at 0 K", "program": "dft", "known_error": "In our tests of r²SCAN on nine mostly stiff crystals without moments, the gap's dE/d ln V was on average 1.0 eV from the measured one and its dE/dP 7 meV per GPa, though a soft crystal's error per GPa can be many times that."}, "notes": ["The remaining notes are on the crystal's structure and ground state.", "r²SCAN makes azides too stable beside N₂. So an azide can seem stable though the real one would release energy by giving off N₂.", "The gap in r²SCAN is typically 20 to 30% too narrow, by our tests."], "caution": "Some of these results are doubtful; see the notes after them.", "values": {"gap_slope_with_pressure_meV_per_GPa": 8.9, "gap_slope_with_log_volume_eV": -0.35, "least_direct_gap_slope_with_log_volume_eV": -1.39, "hydrostatic_bulk_modulus_GPa": 39.0}, "measured": ["Measured: bulk modulus 26 GPa.", "Measured: bulk modulus 49.1 GPa."], "structure": {"origin_choice": 2, "cell": {"a": 6.108, "b": 11.575, "c": 11.811}, "sites": [["Sr", "8a", 0.125, 0.125, 0.125], ["N", "16g", 0.125, 0.125, 0.5002], ["N", "32h", 0.0201, 0.3089, 0.9985]], "relaxed_in": "r²SCAN", "starting_structure": "a measured one from the Crystallography Open Database"}, "ground_state": {"method": "r²SCAN", "program": "dft", "energy_above_hull_meV_per_atom": 60, "band_gap_eV": 4.12, "magnetic_order": "none"}, "notes_on_the_results": {"notes": ["With 2% less and more volume (steps of 0.02 in ln V), and the shape and atoms relaxed, the pressure changes by +0.82 and −0.74 GPa, which is a bulk modulus of 39.0 GPa. Each 1% of volume changes a by 0.19%, b by 0.13% and c by 0.68%.", "The r²SCAN gap changes by +6 meV when squeezed and by −7 meV when stretched, so dE/d ln V is −0.35 eV and dE/dP is 8.9 meV per GPa.", "The least direct gap changes by +28 meV when squeezed and by −27 meV when stretched, so its dE/d ln V is −1.39 eV and its dE/dP is 35.7 meV per GPa.", "A slope of under 1 eV in the volume is within the method's error, so even its sign is unsure."]}, "run_times": {"this_property": ["r²SCAN relaxation in a fixed cell, 6 runs (14 atoms, 6×6×6 k-mesh): from 6 s (2 steps) to 9 s (4 steps) on 16 vCPUs, summing to 42 s.", "r²SCAN single point with band energies, 3 runs (14 atoms, 45 k-points, bands at 32 k-points): 8 to 9 s each on 4 vCPUs (AMD EPYC), summing to 26 s.", "Together these used 13 vCPU-minutes."]}}